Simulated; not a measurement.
{"formula": "Ti6Pd5Sn", "space_group": "Cmmm", "property": "relaxed structure and formation energy", "method": {"name": "r²SCAN", "program": "dft", "known_error": "On alloys and other crystals with few anions or none in our tests, it missed measured formation enthalpies by 0.05 eV per atom and volumes by 1.5% on average. Its competing phases and elements may have used any of our builds. Put on one zero, their energies agreed within 0.13 meV per atom in nine of ten, but about one magnetic run in fifty ended in another state."}, "notes": ["A learned potential took the relaxation's first steps, and DFT finished it. No distortion of lower symmetry was looked for, except any that an order of spins or orbitals brings, so the crystal may be unstable against one.", "The values with spin–orbit coupling rest on a further run, with no atom moved and the spins started along c. All the others leave it out.", "The hull is built from a list of measured and predicted phases of these elements, in the same method. Most of those were relaxed by a learned potential and then loosely by DFT, which in a few left the potential's cell as it was.", "In our tests the cohesive energies of 22 transition metals missed by 0.4 eV per atom on average, and a compound carries its elements' errors in proportion.", "The states at the Fermi level are averaged over about 0.1 eV.", "A label such as Ti1 counts that element's sites, in the structure's order.", "The formation energy is relative to ω-Ti (lower in r²SCAN than its usual form), fcc Pd (ferromagnetic in r²SCAN, unlike the real metal; the moments lower that metal by about 10 meV per Pd atom) and grey Sn.", "Our list of phases has no other structure of this formula, so none was compared.", "r²SCAN puts grey tin, the reference for Sn, about 0.1 eV per atom too far below white tin, the metal (against the real difference in Mehl et al., arXiv:2010.07168). So a metal's formation energy can be about 0.1 eV too high for each Sn atom, as our fit to measured intermetallics also finds, with a wide scatter. That changes its energy above the hull only where elemental Sn is a competing phase.", "r²SCAN can give a metal moments that are too large, or that the real one lacks, and can choose the wrong order."], "caution": "Some of these results are doubtful; see the notes after them.", "values": {"formation_energy_eV_per_atom": -0.511, "energy_above_hull_meV_per_atom": 38, "cohesive_energy_eV_per_atom": 4.83, "band_gap_eV": 0.0, "states_at_fermi_level_per_eV_per_atom": 0.86, "unenhanced_sommerfeld_coefficient_mJ_per_K2_per_mol_of_atoms": 2.04, "density_g_per_cm3": 8.09, "volume_Å3_per_atom": 16.05, "magnetic_order": "antiferromagnetic", "kind_of_order_is_decided_in_this_method": false, "net_moment_μB_per_formula_unit": 0.0, "formation_energy_with_spin_orbit_eV_per_atom": -0.51, "band_gap_with_spin_orbit_eV": 0.0, "states_at_fermi_level_with_spin_orbit_per_eV_per_atom": 0.86, "dimensions_of_bonding": 3, "is_polar": false, "nearest_neighbours_Å": {"Ti–Pd": 2.73, "Pd–Pd": 2.82, "Pd–Sn": 2.84}, "neighbours": {"Ti1": "6 Pd (2 at 2.73, 2 at 2.75 and 2 at 2.93 Å), 4 Ti at 2.87 Å and 2 Sn at 2.92 Å [cuboctahedron]", "Ti2": "7 Pd at 2.77 to 2.85 Å, 4 Ti (2 at 2.78 and 2 at 2.87 Å) and 1 Sn at 2.89 Å [cuboctahedron]", "Pd1": "8 Ti (4 at 2.73 and 4 at 2.83 Å) and 4 Pd at 2.84 Å [cuboctahedron]", "Pd2": "8 Ti (2 at 2.75, 2 at 2.77 and 4 at 2.79 Å) and 4 Pd (2 at 2.82 and 2 at 2.84 Å) [cuboctahedron]", "Pd3": "2 Pd at 2.82 Å, 8 Ti (2 at 2.83, 4 at 2.85 and 2 at 2.93 Å) and 2 Sn at 2.84 Å [cuboctahedron]", "Sn": "4 Pd at 2.84 Å and 8 Ti (4 at 2.89 and 4 at 2.92 Å) [cuboctahedron]"}, "shortest_distances_of_other_pairs_Å": {"Sn–Sn": 3.99}, "lowest_mixture_of_other_formulas": [{"formula": "Ti2Pd", "space_group": "I4/mmm", "share_of_atoms": 0.438, "formation_energy_eV_per_atom": -0.453, "structure_is_from": "the Materials Project"}, {"formula": "Ti2Pd3", "space_group": "Cmcm", "share_of_atoms": 0.312, "formation_energy_eV_per_atom": -0.616, "structure_is_from": "the Materials Project"}, {"formula": "TiPdSn", "space_group": "F-43m", "share_of_atoms": 0.25, "formation_energy_eV_per_atom": -0.635, "structure_is_from": "the Materials Project"}], "energy_above_that_mixture_meV_per_atom": 38}, "structure": {"cell": {"a": 3.995, "b": 12.083, "c": 7.98}, "sites": [["Ti", "4k", 0, 0, 0.2337], ["Ti", "8n", 0, 0.3301, 0.2445], ["Pd", "2b", 0.5, 0, 0], ["Pd", "4i", 0, 0.1675, 0], ["Pd", "4j", 0, 0.1674, 0.5], ["Sn", "2c", 0.5, 0, 0.5]], "relaxed_in": "r²SCAN", "before_relaxation": {"source": "a calculated one from the Alexandria database", "space_group": "Cmmm", "cell": {"a": 3.995, "b": 12.071, "c": 8.031}, "sites": [["Ti", "4k", 0, 0, 0.2353], ["Ti", "8n", 0, 0.3295, 0.244], ["Pd", "2b", 0.5, 0, 0], ["Pd", "4i", 0, 0.1673, 0], ["Pd", "4j", 0, 0.1675, 0.5], ["Sn", "2c", 0.5, 0, 0.5]]}}, "notes_on_the_results": {"notes": ["The magnetic order is undecided, since the lowest states are too close to rank with confidence."]}, "run_times": {"relaxation_and_ground_state": ["The learned potential PET-MAD, first guess at the structure, which DFT may not use (12 atoms): 13 s on 4 vCPUs (AMD EPYC).", "r²SCAN single point, 2 runs (12 atoms): 24 s (48 k-points, spin-polarised) and 25 s (240 k-points, light settings) on 4 vCPUs (Intel Xeon).", "r²SCAN single point, 38 runs (spin-polarised): from 11 s (12 atoms, 240 k-points, light settings) to 1.8 min (48 atoms, 72 k-points, light settings) on 16 vCPUs, summing to 30 min.", "r²SCAN relaxation, 2 runs (12 atoms, spin-polarised): 38 s (216 k-points, 6 steps) and 1.8 min (432 k-points, 5 steps) on 16 vCPUs (Intel Xeon).", "r²SCAN single point (12 atoms, 240 k-points, spin-polarised, light settings): 6.7 min on 16 vCPUs (Intel Xeon).", "r²SCAN single point with band energies (12 atoms, 432 k-points, bands at 217 k-points, spin-polarised): 1.8 min on 16 vCPUs (Intel Xeon).", "r²SCAN single point with density of states (12 atoms, 96 k-points, 768-point k-mesh for the density of states, spin-polarised): 31 s on 16 vCPUs (Intel Xeon).", "r²SCAN+SOC single point with density of states (12 atoms, 96 k-points, 768-point k-mesh for the density of states): 2.1 min on 16 vCPUs (Intel Xeon).", "Together these used 12 vCPU-hours."]}}